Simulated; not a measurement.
{"material": "amorphous Sn₆₃Ga₂₇Zn₁₀ oxide", "nominal_atomic_percent": {"Ga": 9.76, "O": 63.83, "Sn": 22.78, "Zn": 3.62}, "how_its_cells_were_made": "The learned potential PET-MAD-S 1.6 cooled 6 melts of about 101 atoms (starting temperature 3100 to 3500 K) at 67 to 78 K/ps, with its pressure corrected to DFT's, to 45% of their starting temperature, and then to 300 K in a few ps. VASP, in r²SCAN+rVV10 without spin, then relaxed each glass's atoms and volume at 0 K. Springs kept the hot anions from pairing. So fast a quench leaves more disorder than a real glass has, and the composition may really crystallise or unmix.", "cell": "Number 5 of 6. One cell's values scatter about the glass's.", "atoms_in_the_cell": {"Ga": 10, "O": 64, "Sn": 23, "Zn": 3}, "structure": {"method": "A learned potential's quench, last relaxed in r²SCAN+rVV10 by our DFT code.", "cubic_cell_side_angstrom": 10.809, "positions_angstrom": {"Ga": [[8.36, 10.73, 7.25], [7.12, 8.33, 6.03], [4.2, 7.14, 0.76], [9.63, 4.62, 9.8], [4.98, 10.44, 6.07], [0.57, 4.01, 6.09], [10.04, 4.93, 2.25], [1.66, 3.86, 0.19], [8.23, 10.36, 3.38], [5.85, 2.75, 6.73]], "O": [[5.31, 5.98, 7.75], [6.02, 2.68, 0.12], [8.18, 8.97, 4.65], [1.69, 5.05, 7.08], [8.53, 1.98, 0.26], [6.98, 2.26, 8.13], [5.63, 5.41, 4.12], [5.53, 8.01, 2.37], [8.6, 0.1, 9.07], [0.55, 0.59, 8.09], [3.99, 10.47, 4.33], [5.51, 6.32, 10.64], [1.34, 10.55, 5.58], [7.15, 10.38, 0.37], [3.7, 9.99, 7.29], [3.73, 3.03, 3.89], [6.75, 10.09, 6.67], [4.37, 8.98, 0.26], [4.52, 0.79, 1.68], [2.98, 6.58, 8.73], [5.27, 8.31, 5.55], [3.33, 3.34, 1.36], [4.17, 3.2, 7.13], [7.85, 6.54, 5.67], [9.02, 4.69, 0.71], [3.1, 3.66, 9.71], [9.5, 0.75, 3.66], [0.02, 6.54, 2.69], [8.69, 8.99, 2.16], [10.43, 10.65, 0.2], [9.72, 4.65, 6.45], [8.41, 5.59, 8.77], [5.15, 0.68, 9.48], [0.84, 4.02, 1.96], [1.67, 1.1, 2.94], [2.77, 0.61, 10.32], [0.82, 2.23, 0.08], [10.5, 7.08, 5.45], [5.21, 8.48, 8.64], [0.72, 2.44, 5.19], [1.27, 4.8, 4.47], [2.55, 7.87, 3.81], [10.69, 7.96, 0.23], [7.77, 7.72, 10.63], [8.81, 3.82, 3.2], [3.83, 6.03, 2.34], [0.6, 5.2, 10.07], [8.26, 6.36, 3.04], [6.48, 4.89, 1.65], [6.22, 2.79, 2.97], [7.84, 7.93, 7.74], [2.25, 9.64, 1.81], [3.63, 6.28, 5.66], [0.25, 9.05, 3.39], [7.15, 3.73, 5.9], [1.95, 9.03, 9.14], [9.8, 3.08, 8.82], [9.84, 9.79, 6.53], [5.48, 1.35, 5.56], [10.7, 7.61, 8.17], [6.46, 10.72, 3.18], [8.94, 1.48, 6.44], [2.34, 6.99, 0.53], [2.08, 8.12, 6.56]], "Sn": [[9.51, 7.76, 3.77], [10.42, 0.75, 5.38], [5.61, 9.89, 1.54], [10.36, 1.33, 9.65], [9.29, 6.54, 7.14], [7.04, 1.24, 9.86], [1.76, 3.03, 3.45], [7.56, 4.96, 4.43], [4.79, 4.28, 2.55], [2.08, 10.05, 3.79], [4.98, 1.34, 3.62], [0.88, 9.53, 7.43], [1.15, 7.97, 1.84], [4.53, 7.12, 3.97], [9.0, 9.27, 0.2], [7.62, 3.28, 1.46], [6.59, 6.97, 9.09], [4.09, 2.06, 10.73], [3.81, 9.96, 9.36], [3.52, 4.75, 8.04], [1.66, 6.59, 5.33], [4.02, 7.66, 7.22], [1.22, 7.13, 9.62]], "Zn": [[1.42, 0.49, 1.0], [8.56, 3.21, 7.26], [7.13, 6.7, 1.39]]}}, "density": {"method": "The volume that VASP's r²SCAN+rVV10 gave after the learned potential's quench.", "known_error": "It was 4% from the measured density (root mean square) in 45 oxide glasses and dense films.", "g_per_cm3": 6.11}, "thermal_conductivity": {"method": "Calculated by the harmonic theory of Allen and Feldman, in r²SCAN+rVV10 without spin, by our plane-wave PAW DFT code. That relaxed the cell's atoms again at its volume, to 0.003 eV/Å, and found its force constants by perturbation theory, at 500 eV and Γ. They were interpolated to 4×4×4 wavevectors, with the long-ranged forces of the Born charges. A mode's diffusivity sums its couplings to the others by the heat flux, and we gave that sum's delta function a Gaussian's standard deviation of 1.1 meV, which is four spacings of the lower half of the modes. The modes have Bose–Einstein statistics, and the structure is frozen at every temperature. Anharmonicity, the long free paths of sound waves, any electrons' heat and a film's interfaces are left out.", "known_error": "It usually reads low, and it failed its check on films. For about 55 bulk oxide glasses at room temperature, it gave a median 0.8 of the measured value, and 0.65 to 1.1 for eight in ten. About a quarter of those were measured as diffusivities, which we multiplied by our own heat capacities. For 19 oxide and nitride films the median was 0.8 too, but that range was 0.5 to 1.6, and it predicted the changes between one laboratory's films no better than assuming none. In–Zn and In–Ga–Zn oxides read 0.45 to 0.75, and no oxide of Hf or Zr could be checked. Other temperatures are nearly unchecked, and the cold values can be much lower still, as Si₃N₄'s was at 100 K.", "at_300_k_w_per_m_k": 0.812, "along_x_y_and_z_at_300_k_w_per_m_k": [0.814, 0.815, 0.806], "by_temperature_w_per_m_k": {"100 K": 0.44, "150 K": 0.588, "200 K": 0.69, "250 K": 0.761, "300 K": 0.812, "400 K": 0.874, "500 K": 0.909, "600 K": 0.93}}, "dielectric_response": {"method": "Perturbation theory in r²SCAN+rVV10 by our DFT code, on a shifted 2×2×2 mesh, with the ions' part from the harmonic modes at Γ. One soft mode can dominate that part in a cell.", "known_error": "These weren't themselves checked against measurements. In 356 oxide cells both constants were a median 2% above those of a method in VASP, whose static constant erred by about 25% against measured oxides. That one was 1.6 to 1.8 times too high for five of nine films with much La or Zr, and only 0.4 to 0.6 of the four highest measured constants, those of Nb₂O₅, SrTa₂O₆, LaLuO₃ and a bismuth borate.", "electronic_dielectric_constant": 4.06, "static_dielectric_constant": 13.0, "mean_born_charges_e": {"Ga": 3.02, "O": -2.03, "Sn": 4.05, "Zn": 2.29}}, "run_times": ["r²SCAN+rVV10 relaxation, perturbation theory with a field and Allen–Feldman sums in our DFT code (100 atoms): 662 s on 16 vCPUs (AMD EPYC)."]}